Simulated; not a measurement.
{"formula": "Cs4KMg3Br12", "space_group": "Im-3m", "property": "relaxed structure and formation energy", "method": {"name": "r²SCAN+rVV10", "program": "dft"}, "notes": ["A learned potential took the relaxation's first steps, and DFT finished it. No distortion of lower symmetry was looked for, except any that an order of spins or orbitals brings, so the crystal may be unstable against one.", "The hull is built from a list of measured and predicted phases of these elements, in the same method. Most of those were relaxed by a learned potential and then loosely by DFT, which in a few left the potential's cell as it was.", "The states at the Fermi level are averaged over about 0.1 eV.", "A label such as Br1 counts that element's sites, in the structure's order.", "The formation energy is relative to bcc Cs, bcc K, hcp Mg and solid Br₂.", "Our list of phases has no other structure of this formula, so none was compared."], "caution": "Some of these results are doubtful; see the notes after them.", "values": {"formation_energy_eV_per_atom": -1.773, "energy_above_hull_meV_per_atom": 69, "cohesive_energy_eV_per_atom": 3.14, "band_gap_eV": 0.0, "states_at_fermi_level_per_eV_per_atom": 0.67, "unenhanced_sommerfeld_coefficient_mJ_per_K2_per_mol_of_atoms": 1.58, "density_g_per_cm3": 3.98, "volume_Å3_per_atom": 33.42, "magnetic_order": "none", "dimensions_of_bonding": 3, "is_polar": false, "nearest_neighbours_Å": {"Mg–Br": 2.51, "K–Br": 2.99, "Cs–Br": 3.89}, "neighbours": {"Cs": "12 Br (6 at 3.89 and 6 at 3.90 Å) [CsBr₁₂ cuboctahedron]", "K": "6 Br at 2.99 Å [KBr₆ octahedron]", "Mg": "6 Br (2 at 2.51 and 4 at 2.75 Å) [MgBr₆ octahedron]", "Br1": "2 Mg at 2.75 Å (180° apart) and 4 Cs at 3.89 Å", "Br2": "1 Mg at 2.51 Å, 1 K at 2.99 Å and 4 Cs at 3.90 Å"}, "lowest_mixture_of_other_formulas": [{"formula": "CsMgBr3", "space_group": "P6_3/mmc", "share_of_atoms": 0.75, "formation_energy_eV_per_atom": -1.908, "structure_is_from": "the Materials Project"}, {"formula": "CsBr3", "space_group": "Pnma", "share_of_atoms": 0.1, "formation_energy_eV_per_atom": -1.102, "structure_is_from": "the Materials Project"}, {"formula": "KBr", "space_group": "Fm-3m", "share_of_atoms": 0.1, "formation_energy_eV_per_atom": -1.979, "structure_is_from": "the Materials Project"}, {"formula": "CsBr", "space_group": "Pm-3m", "share_of_atoms": 0.05, "formation_energy_eV_per_atom": -2.06, "structure_is_from": "the Materials Project"}], "energy_above_that_mixture_meV_per_atom": 69}, "structure": {"cell": {"a": 11.016}, "sites": [["Cs", "8c", 0.25, 0.25, 0.25], ["K", "2a", 0, 0, 0], ["Mg", "6b", 0, 0.5, 0.5], ["Br", "12d", 0.25, 0, 0.5], ["Br", "12e", 0.2718, 0, 0]], "relaxed_in": "r²SCAN+rVV10", "before_relaxation": {"source": "a calculated one from the Alexandria database", "space_group": "Im-3m", "cell": {"a": 11.282}, "sites": [["Cs", "8c", 0.25, 0.25, 0.25], ["K", "2a", 0, 0, 0], ["Mg", "6b", 0, 0.5, 0.5], ["Br", "12d", 0.25, 0, 0.5], ["Br", "12e", 0.2747, 0, 0]]}}, "notes_on_the_results": {"notes": ["Through its 6 Br, Mg shares corners with 4 Mg (Mg–Br–Mg 180°). That count leaves out Cs and K.", "No moments survive from a start with parallel spins.", "Its Fermi level lies less than 0.1 eV below a gap of about 4.7 eV, with 1 hole between them for every 20 atoms. A functional without exact exchange, or a high symmetry, can spread out a carrier that the real crystal traps.", "In our runs, under 1% of the halogen-rich crystals that began from a measured structure were metals without moments. So the real crystal may distort, split its valences or take moments, and have a gap, though HSE06 seldom opened one in such a metal's own structure."], "on_the_method": {"known_error": "On compounds with a large volume per atom in our tests, it missed measured formation enthalpies by 0.06 eV per atom and volumes by 1.7% on average. Its competing phases and elements may have used any of our builds. Put on one zero, their energies agreed within 0.13 meV per atom in nine of ten, but about one magnetic run in fifty ended in another state."}}, "run_times": {"relaxation_and_ground_state": ["The learned potential PET-MAD, first guess at the structure, which DFT may not use (20 atoms): 9 s on 4 vCPUs (AMD EPYC).", "r²SCAN+rVV10 single point, 3 runs (20 atoms, 3×3×3 k-mesh): from 16 s (spin-polarised) to 29 s (spin-polarised, light settings) on 4 vCPUs (Intel Xeon), summing to 66 s.", "r²SCAN+rVV10 single point (20 atoms, 6×6×6 k-mesh): 11 s on 16 vCPUs (Intel Xeon).", "r²SCAN+rVV10 relaxation (20 atoms, 4×4×4 k-mesh, 5 steps): 15 s on 16 vCPUs (Intel Xeon).", "r²SCAN+rVV10 single point with band energies (20 atoms, 4×4×4 k-mesh, bands at 32 k-points): 18 s on 16 vCPUs (Intel Xeon).", "Together these used 17 vCPU-minutes."]}}